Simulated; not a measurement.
{"formula": "K2Hg3Sn2S8", "space_group": "Aea2", "property": "relaxed structure and ground state", "method": {"name": "r²SCAN", "program": "dft", "spin_orbit_shift_from": {"band gap": "r²SCAN+SOC", "formation energy": "r²SCAN+SOC"}, "in_general": "The crystal is relaxed with density functional theory in a plane-wave PAW code, using r²SCAN, a meta-GGA functional, with spin. DFT starts from a learned potential's guess (PET-MAD or PET-OMat) where that lies near the starting structure, and from the starting structure too where the guess goes far. A few collinear magnetic orders are tried wherever a moment survives, and the relaxation keeps the starting symmetry unless such an order lowers it. All this is at 0 K, for perfectly ordered crystals, without zero-point energy, spin–orbit coupling, a Hubbard U or long-range dispersion forces."}, "structure": {"cell": {"a": 19.793, "b": 10.038, "c": 8.543}, "sites": [["K", "8b", 0.1198, 0.2095, 0], ["Hg", "4a", 0, 0, 0.356], ["Hg", "8b", 0.2465, 0.4628, 0.185], ["Sn", "8b", 0.1338, 0.2156, 0.5028], ["S", "8b", 0.0298, 0.2271, 0.3507], ["S", "8b", 0.1273, 0.0147, 0.6586], ["S", "8b", 0.1332, 0.4161, 0.6604], ["S", "8b", 0.2309, 0.2141, 0.3441]], "relaxed_in": "r²SCAN", "starting_structure": "a measured one from the Crystallography Open Database", "before_relaxation": {"space_group": "Aea2", "cell": {"a": 19.563, "b": 9.853, "c": 8.467}, "sites": [["K", "8b", 0.1163, 0.2066, 0], ["Hg", "4a", 0, 0, 0.3543], ["Hg", "8b", 0.2452, 0.4607, 0.1953], ["Sn", "8b", 0.1332, 0.215, 0.5071], ["S", "8b", 0.0308, 0.2302, 0.3483], ["S", "8b", 0.125, 0.0108, 0.6609], ["S", "8b", 0.1328, 0.4167, 0.665], ["S", "8b", 0.233, 0.2126, 0.3537]]}}, "values": {"volume_Å3_per_atom": 28.29, "density_g_per_cm3": 4.59, "formation_energy_eV_per_atom": -0.656, "cohesive_energy_eV_per_atom": 2.87, "band_gap_eV": 1.71, "least_direct_gap_eV": 2.27, "formation_energy_with_spin_orbit_eV_per_atom": -0.659, "band_gap_with_spin_orbit_eV": 1.7, "magnetic_order": "none"}, "measured": ["Measured at an unlisted temperature: a = 19.563 Å, b = 9.853 Å and c = 8.467 Å (Liao et al., Journal of the American Chemical Society, 2003; COD 4114010). The relaxed volume is 4.0% larger. In the measured cell, the relaxed fractional coordinates put every atom within 0.09 Å of its measured place."], "notes_on_the_results": {"notes": ["Relaxed K₂Hg₃Sn₂S₈: space group Aea2, 30 atoms in the primitive cell, 28.29 Å³ per atom, 4.59 g/cm³", "Neighbours: K has 8 S at 3.24 to 3.67 Å [KS₈ triangular dodecahedron]. Hg1 has 4 S (2 at 2.35 and 2 at 3.23 Å, the nearest two 178° apart) [HgS₄, with angles of 87, 92, 118 and 178°; 2 more S at 3.61 Å]. Hg2 has 4 S (2 at 2.43, 1 at 2.86 and 1 at 2.90 Å, the nearest two 170° apart) [HgS₄, with angles of 89 to 170°]. Sn has 4 S (1 at 2.35, 2 at 2.42 and 1 at 2.44 Å) [SnS₄ tetrahedron, angles 105 to 113°]. S1 and S2 have 1 Hg at 2.35 to 2.43 Å, 1 Sn at 2.42 to 2.44 Å (Hg–S–Sn 99 to 100°) and 2 K at 3.29 to 3.51 Å. S3 has 1 Sn at 2.42 Å, 2 Hg at 2.43 and 3.23 Å and 2 K at 3.26 and 3.58 Å. S4 has 1 Sn at 2.35 Å, 2 Hg at 2.86 and 2.90 Å and 2 K at 3.24 and 3.67 Å. The shortest Hg–Sn distance is 3.64 Å and K–Hg 3.91 Å.", "Formation energy: −0.656 eV per atom, from bcc K (space group Im-3m), solid Hg (space group R-3m), grey Sn (space group Fd-3m) and orthorhombic S₈ (space group Fddd).", "Magnetism: no moments survive from a start with parallel spins.", "Band gap (r²SCAN): 1.71 eV, indirect, from the zone-boundary point k = (0, 1, 0) to Γ. The least direct gap is 2.27 eV, at Γ. Here k is in the reciprocal axes of the conventional cell.", "Band gap in r²SCAN, with spin–orbit coupling: 1.70 eV, against 1.71 eV without it. With it the least direct gap is 2.27 eV.", "In r²SCAN the coupling lowers the formation energy by 0.003 eV per atom, to −0.659."]}, "run_times": {"this_calculation": ["r²SCAN single point, 2 runs (30 atoms): 22 s (48 k-points) and 34 s (16 k-points, spin-polarised) on 16 vCPUs (AMD EPYC).", "r²SCAN single point (30 atoms, 9 k-points): 27 s on 4 vCPUs (Intel Xeon).", "r²SCAN relaxation (30 atoms, 16 k-points, 6 steps): 76 s on 16 vCPUs (Intel Xeon).", "r²SCAN single point with band energies, 2 runs (30 atoms, 16 k-points): 34 s (bands at 8 k-points) and 2.5 min (bands at 34 k-points) on 16 vCPUs (Intel Xeon).", "r²SCAN+SOC single point with band energies (30 atoms, 9 k-points, bands at 12 k-points): 77 s on 16 vCPUs (Intel Xeon).", "Together these used 1.8 vCPU-hours."]}}